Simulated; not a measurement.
{"property": "XPS core-level shifts at a defect", "host": "bulk hexagonal BN", "formula": "BN", "space_group": "P6_3/mmc", "defect": "O on a site of N next to an interstitial H", "symbol": "O_N–H_i(0)", "charge": 0, "series": ["Core-level shifts of O in bulk hexagonal BN", "Core-level shifts of the host's atoms around a guest on a site of N next to an interstitial H in bulk hexagonal BN"], "method": "Every value is calculated by DFT, and not measured, in the plane-wave PAW program VASP 6.6.1. The cell has 168 sites, on the measured lattice (Wyckoff, Crystal Structures, volume 1, 1963), with one mean-value k-point, a cutoff of 410 eV and the PAW files B_GW, H, N and O. The start is the lowest state of this charge in an earlier search of many sites, shapes and spins, in r²SCAN and HSE06. Its relaxation is in the meta-GGA r²SCAN, as a closed shell. That state's bonds, charges and core levels are used to choose at most three atoms, within 5.5 Å of the defect. On that structure, r²SCAN, the screened hybrid HSE06 and the GGA PBEsol give each one's binding energy as the difference of two total energies (ΔSCF), without and with a whole core hole. Its electron leaves the cell, the valence electrons relax, and the atoms and the other core electrons are held. The hole has no spin, and there is no spin–orbit coupling. Such an energy holds a constant of the PAW file, so only its shift is given, from a reference in the same supercell. Our own code aligns each cell with the perfect one by its far atoms' core levels, and takes out the potential of a charged defect's images, as Kumagai and Oba's point charges (Phys. Rev. B 89, 195205) in the crystal's calculated static permittivity. Bader charges are from critic2, with the smooth valence density summed in the whole density's basins, so they can differ from all-electron ones. The warm-ups start from neutral atoms' density, which in a charged cell draws a harmless warning from VASP's mixer (BRMIX).", "definitions": "A positive shift is to a higher binding energy. It's that between two peaks of one sample, with one Fermi level, in the limit of few defects. A defect that moves the Fermi level also moves all the peaks together, which isn't counted. A charged defect's own potential is counted, with no screening by free carriers or by a nearby defect of the other sign. The initial-state part is from the Kohn–Sham core level in the ground state, and the screening part is the rest, which is negative where the electrons screen the hole better than at the reference. The final state is the one that an SCF with a closed shell reached, and there are no satellites, widths or intensities. Few atoms lie beside a dilute defect, so a shift doesn't show that its peak could be seen. A small v is a vacancy.", "lab_check": "This method missed its lab check, whose mark was a mean miss of 25%. On 36 shifts of a host's atom with one or two known bonds changed, r²SCAN's mean miss was 0.63 eV, or 56% of the measured shifts' mean size (59% in HSE06 and 52% in PBEsol). Of the 34 that were measured at 0.3 eV or more, it gave 33 the right sign and 1 almost no shift, but it gave the smaller shift of Si–H in silicon the wrong sign. All are lines of O, C, Si, Ge or As, so no metal's line was checked, and none was measured at a lone defect in a bulk crystal. They are of the same bond at a surface, at an interface or in a film, where its strain, screening and charge differ. Our shift was too large in 13 of the 14 where our defect was charged (mostly O–H), and too small in 15 of the 22 where it was neutral. On 6 shifts between two forms of a guest, mostly in heavily doped or implanted samples, r²SCAN's mean miss was 2.55 eV (89%), with every sign right. Most of that miss is from two shifts in SiO₂ between forms of opposite charge, which it made about 2.5 times too large.", "known_error": "In our tests in r²SCAN, a cell about twice as large moved 35 shifts at 16 charged defects by a mean 0.02 eV (1.5% of their mean size) and at most 0.08, and 12 shifts at 6 neutral ones by a mean 0.04 eV (6%) and at most 0.15, at a deep defect in silicon. A cutoff of 600 eV with harder PAW files for the light elements moved 20 shifts by a mean 0.01 eV (0.7%). Like atoms' core levels in the perfect cells differ by up to 0.04 eV, and mostly by under 0.01, so a shift of under 0.1 eV means little. Searching 61 defects again, with three times the random moves, found a lower state at 7 of their 183 stable charges (4%).", "notes": ["H has no core level.", "In our test on one pair of gas molecules, the frozen core of this PAW file for B made the B 1s shift 7% larger than all-electron ΔSCF's in PySCF."], "lines": [{"line": "O 1s", "atom": "O1", "which": "the defect's own O", "neighbours_in_r²SCAN": "3 B at 1.43 to 1.72 Å", "Bader_charge_in_r²SCAN_e": -1.6, "against": "the line of O_N(+1) in the same crystal", "shift_eV": {"r²SCAN": -2.51, "HSE06": -2.56, "PBEsol": -2.42}, "agreement_between_methods": "The three methods agree on the sign. They span 0.14 eV, or 6% of their mean size.", "parts_in_r²SCAN_eV": {"initial_state": -2.43, "screening": -0.08}, "alignment_and_images_included_in_r²SCAN_eV": -0.68, "reference_sites_in_r²SCAN": [{"neighbours": "3 B at 1.49 Å", "Bader_charge_e": -1.62}]}, {"line": "B 1s", "atom": "B3", "which": "the B whose bonds the defect changes most, or one of several such, which is on or near a site of its own, 1.2 Å from the nearest part of the defect", "neighbours_in_r²SCAN": "1 H at 1.19 Å, 2 N at 1.49 Å and 1 O at 1.72 Å", "Bader_charge_in_r²SCAN_e": 2.14, "against": "the line of B in the perfect crystal", "shift_eV": {"r²SCAN": -0.3, "HSE06": -0.33, "PBEsol": -0.24}, "agreement_between_methods": "The three methods agree on the sign. They span 0.09 eV, or 31% of their mean size.", "parts_in_r²SCAN_eV": {"initial_state": -0.34, "screening": 0.04}, "alignment_and_images_included_in_r²SCAN_eV": 0.01, "reference_sites_in_r²SCAN": [{"neighbours": "3 N at 1.45 Å", "Bader_charge_e": 2.22}]}, {"line": "N 1s", "atom": "N8", "which": "of the N at and around the defect, the one with the largest initial-state shift, which is on or near a site of its own, 2.3 Å from the nearest part of the defect", "neighbours_in_r²SCAN": "3 B at 1.42 to 1.49 Å", "Bader_charge_in_r²SCAN_e": -2.21, "against": "the line of N in the perfect crystal", "shift_eV": {"r²SCAN": -0.55, "HSE06": -0.56, "PBEsol": -0.52}, "agreement_between_methods": "The three methods agree on the sign. They span 0.04 eV, or 7% of their mean size.", "parts_in_r²SCAN_eV": {"initial_state": -0.54, "screening": -0.01}, "alignment_and_images_included_in_r²SCAN_eV": 0.01, "reference_sites_in_r²SCAN": [{"neighbours": "3 B at 1.45 Å", "Bader_charge_e": -2.22}]}], "structure_in_r²SCAN": {"shape": "One O lies 0.34 Å from a 3-fold site of N, with 3 B at 1.43 to 1.72 Å. One H lies between the sites, with 1 B at 1.19 Å. Those two atoms are 2.14 Å apart.", "largest_force_eV_per_Å": 0.02, "triplet_above_the_closed_shell_at_this_structure_and_k_point_eV": 4.83, "nearest_and_most_shifted_atoms": {"columns": "atom, x, y and z (Å from the defect's middle), Bader charge (e), and initial-state shift (eV; B 1s, N 1s and O 1s) from its own site in the perfect crystal, or for one of the defect's own atoms from its reference", "rows": ["O1 0.508 -0.295 0.897 -1.60 -2.43", "H2 -0.508 0.295 -0.897 -0.64 –", "B3 -0.857 0.495 0.223 +2.14 -0.34", "B4 1.715 0.462 0.741 +2.26 +1.18", "B5 0.456 -1.720 0.741 +2.26 +1.18", "N6 -0.849 0.467 -3.100 -2.21 -0.20", "N7 -0.827 1.930 0.619 -2.21 -0.54", "N8 -2.084 -0.248 0.618 -2.21 -0.54", "B9 0.400 -0.255 -2.958 +2.22 +0.00", "N10 2.944 -0.261 0.672 -2.22 +0.37", "N11 1.696 -2.424 0.673 -2.22 +0.36", "N12 -0.804 -2.392 0.646 -2.21 +0.29", "N13 1.668 1.890 0.644 -2.21 +0.31", "B14 -0.847 1.906 -2.959 +2.22 -0.05", "B15 -2.094 -0.255 -2.958 +2.22 -0.05", "B16 2.951 -1.707 0.651 +2.22 +0.31"]}, "references": {"O_N(+1)": "One O lies on a 3-fold site of N, with 3 B at 1.49 Å."}, "primitive_cell_Å": ["2.5040 0.0000 0.0000", "-1.2520 2.1685 0.0000", "0.0000 0.0000 6.6610"], "supercell_matrix": [[-2, 3, -1], [-2, 3, 1], [5, 3, -1]], "nearest_image_Å": 12.8}, "run_times": ["r²SCAN relaxation in VASP, with core levels and a triplet's single point, 2 runs (168 to 169 atoms): 354 to 380 s each on 16 vCPUs (AMD EPYC, Intel Xeon).", "r²SCAN relaxation of the perfect cell in VASP, with core levels (168 atoms): 107 s on 16 vCPUs (AMD EPYC).", "r²SCAN single point in VASP, and its Bader charges in critic2, 3 runs (168 to 169 atoms): 160 to 213 s each on 16 vCPUs (AMD EPYC).", "r²SCAN single points without a core hole and with each, in VASP, from a semilocal warm-up, 4 runs (168 to 169 atoms): 294 to 498 s each on 16 vCPUs (AMD EPYC, Intel Xeon).", "HSE06 single point without a core hole, in VASP, from a semilocal warm-up, 3 runs (168 to 169 atoms): 479 to 569 s each on 16 vCPUs (AMD EPYC, Intel Xeon).", "HSE06 single point with a core hole, in VASP, from a semilocal warm-up, 6 runs (168 to 169 atoms): 361 to 460 s each on 16 vCPUs (AMD EPYC, Intel Xeon).", "PBEsol single points without a core hole and with each, in VASP, from a semilocal warm-up, 4 runs (168 to 169 atoms): 116 to 241 s each on 16 vCPUs (AMD EPYC).", "PBEsol single point without a core hole, in VASP, from a semilocal warm-up (168 atoms): 57 s on 16 vCPUs (AMD EPYC)."]}